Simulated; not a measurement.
{"material": "amorphous Si₀.₇Ti₀.₃O₂ on GaN", "family": "amorphous insulators on GaN and silicon carbide", "design": {"channel": "GaN", "host": "Si", "guest": "Ti", "share": 0.3, "nitrogen": 0}, "what": "one periodic stack of amorphous Si₀.₇Ti₀.₃O₂ and GaN(0001), with two interfaces", "formula": "Ga120Ti12H18N120O89Si28", "method": "Quenched from the melt with the learned potential PET-MAD, and partly relaxed in r²SCAN with the channel's inner planes held. The barriers use this stack's line-up, HSE06 edges for the channel, and dielectric-dependent PBE0 edges for the vibrating glass. The channel is two mirrored halves, whose backs are capped with hydrogen and face each other across a gap.", "check_against_measurements": {"summary": "Barriers for holes were compared with 18 photoemission values from three groups, mostly of simple oxides on GaN. A change of insulator within one group's values was 0.63 eV off, against 1.03 eV for predicting no change, but among the metal oxides alone it was hardly better than predicting no change. Barriers for electrons failed the same check (1.6 eV off, no better than no change), and oxynitrides, the interface's own dipole and the other properties are unchecked.", "properties": {"barrier for holes": {"bar": "missed, with an error in a change of 0.63 eV, where 0.5 was allowed and predicting no change gives 1.03", "least_change_taken_as_resolved": "0.65 eV"}}, "failed": {"barrier for electrons": "an error in a change of 1.63 eV, against a bar of 0.50 and 1.60 for predicting no change"}}, "known_limit": "Against 12 measured cases on GaN and SiC, ten of this method's conduction edges were within about 0.8 eV, as often high as low. MgO's was about 3 eV too low, and that of an oxide of Al and Ti 1.5 eV too high. So a change in the barrier for electrons between insulators was no better than predicting none.", "caveats": ["By our own rule, a cell is partly crystallised if its cations' strongest Bragg peak is over half a perfect crystal's. Glassy ones have 0.15 to 0.4 of it, and some lie between.", "The hybrid's gaps of these glasses can miss those of real films by about 2 eV either way. Silica's is 9.9 eV against a measured 8.9 (Afanas'ev and Stesmans, 2000), and MgO's barriers on GaN are 2.3 eV for holes and 0.1 for electrons, against a measured 1.2 and 2.8 (Supardan and colleagues, 2019)."], "against_photoemission": "This very pair wasn't compared. In the check's SiO₂ on GaN, the barrier for holes is within 0.1 eV of the median of 2 series of measurements (whose values span 1.2 eV). This design may miss by another amount.", "quench_ps": 13.8, "partly_crystallised": false, "strongest_bragg_peak_of_the_cations": 0.213, "barriers_ev": {"electrons": 2.037, "holes": 2.021}, "r2scan_gap_at_one_k_point_ev": 2.379, "largest_force_left_ev_angstrom": 0.055, "structure_from_learned_potential": {"lattice_angstrom": [[9.567, 5.524, 0.0], [-9.567, 5.524, 0.0], [0.0, 0.0, 47.204]], "sites_fractional": [["Ga", 0.0003, 0.502, 0.591], ["Ga", 0.1554, 0.825, 0.5942], ["Ga", 0.0006, 0.0, 0.5953], ["Ga", 0.1674, 0.3374, 0.5931], ["Ga", 0.3317, 0.6722, 0.5928], ["Ga", 0.3368, 0.1668, 0.5948], ["Ga", 0.4966, 0.503, 0.5933], ["Ga", 0.661, 0.8408, 0.5985], ["Ga", 0.493, 0.0065, 0.594], ["Ga", 0.6663, 0.3356, 0.594], ["Ga", 0.8254, 0.6675, 0.5951], ["Ga", 0.8324, 0.1673, 0.5941], ["N", 0.1643, 0.6681, 0.5789], ["N", 0.3193, 0.9937, 0.5801], ["N", 0.1686, 0.1686, 0.5819], ["N", 0.3307, 0.5047, 0.5798], ["N", 0.4996, 0.8421, 0.581], ["N", 0.4985, 0.3341, 0.5809], ["N", 0.6617, 0.6731, 0.5821], ["N", 0.8335, 0.0004, 0.5824], ["N", 0.6663, 0.1684, 0.5811], ["N", 0.8319, 0.5037, 0.5806], ["N", 0.9932, 0.8311, 0.581], ["N", 0.9993, 0.3328, 0.5799], ["Ga", 0.167, 0.6676, 0.5384], ["Ga", 0.3312, 0.9987, 0.5391], ["Ga", 0.167, 0.1664, 0.5398], ["Ga", 0.333, 0.5008, 0.5389], ["Ga", 0.501, 0.835, 0.5398], ["Ga", 0.4996, 0.3331, 0.5394], ["Ga", 0.6664, 0.6686, 0.5402], ["Ga", 0.833, 0.9991, 0.5404], ["Ga", 0.6668, 0.1668, 0.5395], ["Ga", 0.8328, 0.5009, 0.5392], ["Ga", 0.9993, 0.8329, 0.5397], ["Ga", 1.0, 0.3328, 0.5388], ["N", 0.0, 0.5, 0.5258], ["N", 0.1667, 0.8333, 0.5258], ["N", 0.0, 0.0, 0.5258], ["N", 0.1667, 0.3333, 0.5258], ["N", 0.3333, 0.6667, 0.5258], ["N", 0.3333, 0.1667, 0.5258], ["N", 0.5, 0.5, 0.5258], ["N", 0.6667, 0.8333, 0.5258], ["N", 0.5, 0.0, 0.5258], ["N", 0.6667, 0.3333, 0.5258], ["N", 0.8333, 0.6667, 0.5258], ["N", 0.8333, 0.1667, 0.5258], ["Ga", 0.0, 0.5, 0.4844], ["Ga", 0.1667, 0.8333, 0.4844], ["Ga", 0.0, 0.0, 0.4844], ["Ga", 0.1667, 0.3333, 0.4844], ["Ga", 0.3333, 0.6667, 0.4844], ["Ga", 0.3333, 0.1667, 0.4844], ["Ga", 0.5, 0.5, 0.4844], ["Ga", 0.6667, 0.8333, 0.4844], ["Ga", 0.5, 0.0, 0.4844], ["Ga", 0.6667, 0.3333, 0.4844], ["Ga", 0.8333, 0.6667, 0.4844], ["Ga", 0.8333, 0.1667, 0.4844], ["N", 0.1667, 0.6667, 0.4708], ["N", 0.3333, 1.0, 0.4708], ["N", 0.1667, 0.1667, 0.4708], ["N", 0.3333, 0.5, 0.4708], ["N", 0.5, 0.8333, 0.4708], ["N", 0.5, 0.3333, 0.4708], ["N", 0.6667, 0.6667, 0.4708], ["N", 0.8333, 1.0, 0.4708], ["N", 0.6667, 0.1667, 0.4708], ["N", 0.8333, 0.5, 0.4708], ["N", 0.0, 0.8333, 0.4708], ["N", 1.0, 0.3333, 0.4708], ["Ga", 0.1667, 0.6667, 0.4293], ["Ga", 0.3333, 1.0, 0.4293], ["Ga", 0.1667, 0.1667, 0.4293], ["Ga", 0.3333, 0.5, 0.4293], ["Ga", 0.5, 0.8333, 0.4293], ["Ga", 0.5, 0.3333, 0.4293], ["Ga", 0.6667, 0.6667, 0.4293], ["Ga", 0.8333, 1.0, 0.4293], ["Ga", 0.6667, 0.1667, 0.4293], ["Ga", 0.8333, 0.5, 0.4293], ["Ga", 0.0, 0.8333, 0.4293], ["Ga", 1.0, 0.3333, 0.4293], ["N", 0.0, 0.5, 0.4158], ["N", 0.1667, 0.8333, 0.4158], ["N", 0.0, 0.0, 0.4158], ["N", 0.1667, 0.3333, 0.4158], ["N", 0.3333, 0.6667, 0.4158], ["N", 0.3333, 0.1667, 0.4158], ["N", 0.5, 0.5, 0.4158], ["N", 0.6667, 0.8333, 0.4158], ["N", 0.5, 0.0, 0.4158], ["N", 0.6667, 0.3333, 0.4158], ["N", 0.8333, 0.6667, 0.4158], ["N", 0.8333, 0.1667, 0.4158], ["Ga", 0.0, 0.5, 0.3743], ["Ga", 0.1667, 0.8333, 0.3743], ["Ga", 0.0, 0.0, 0.3743], ["Ga", 0.1667, 0.3333, 0.3743], ["Ga", 0.3333, 0.6667, 0.3743], ["Ga", 0.3333, 0.1667, 0.3743], ["Ga", 0.5, 0.5, 0.3743], ["Ga", 0.6667, 0.8333, 0.3743], ["Ga", 0.5, 0.0, 0.3743], ["Ga", 0.6667, 0.3333, 0.3743], ["Ga", 0.8333, 0.6667, 0.3743], ["Ga", 0.8333, 0.1667, 0.3743], ["N", 0.1667, 0.6667, 0.3608], ["N", 0.3333, 1.0, 0.3608], ["N", 0.1667, 0.1667, 0.3608], ["N", 0.3333, 0.5, 0.3608], ["N", 0.5, 0.8333, 0.3608], ["N", 0.5, 0.3333, 0.3608], ["N", 0.6667, 0.6667, 0.3608], ["N", 0.8333, 1.0, 0.3608], ["N", 0.6667, 0.1667, 0.3608], ["N", 0.8333, 0.5, 0.3608], ["N", 0.0, 0.8333, 0.3608], ["N", 1.0, 0.3333, 0.3608], ["H", 0.3333, 1.0, 0.3391], ["H", 0.1667, 0.1667, 0.3391], ["H", 0.3333, 0.5, 0.3391], ["H", 0.5, 0.8333, 0.3391], ["H", 0.6667, 0.6667, 0.3391], ["H", 0.6667, 0.1667, 0.3391], ["H", 0.8333, 0.5, 0.3391], ["H", 0.0, 0.8333, 0.3391], ["H", 1.0, 0.3333, 0.3391], ["Ga", 0.0056, 0.4995, 0.0022], ["Ga", 0.1717, 0.8308, 0.9987], ["Ga", 0.9975, 0.0004, 0.9988], ["Ga", 0.1612, 0.3285, 0.9987], ["Ga", 0.3442, 0.673, 0.0017], ["Ga", 0.3269, 0.1656, 0.0024], ["Ga", 0.4936, 0.495, 0.9973], ["Ga", 0.6493, 0.8256, 0.0009], ["Ga", 0.4969, 0.0096, 0.0029], ["Ga", 0.6781, 0.3392, 0.0002], ["Ga", 0.8276, 0.6606, 0.9993], ["Ga", 0.8226, 0.1522, 0.0006], ["N", 0.1727, 0.6664, 0.0143], ["N", 0.3282, 0.9986, 0.0152], ["N", 0.1607, 0.1653, 0.0146], ["N", 0.3288, 0.4976, 0.0132], ["N", 0.4984, 0.8458, 0.016], ["N", 0.5046, 0.3327, 0.012], ["N", 0.6597, 0.6626, 0.0125], ["N", 0.8243, 0.9874, 0.0137], ["N", 0.6669, 0.1703, 0.0149], ["N", 0.8385, 0.5019, 0.0147], ["N", 0.9998, 0.8305, 0.0103], ["N", 0.9921, 0.3221, 0.0129], ["Ga", 0.168, 0.6673, 0.0552], ["Ga", 0.3324, 0.9991, 0.0558], ["Ga", 0.1654, 0.1667, 0.0552], ["Ga", 0.3326, 0.499, 0.0545], ["Ga", 0.5001, 0.835, 0.0564], ["Ga", 0.5013, 0.3339, 0.0543], ["Ga", 0.6654, 0.6657, 0.0543], ["Ga", 0.8322, 0.9982, 0.0549], ["Ga", 0.6672, 0.1676, 0.0557], ["Ga", 0.8338, 0.5, 0.0555], ["Ga", 0.0004, 0.8332, 0.0537], ["Ga", 0.9994, 0.3312, 0.0546], ["N", 0.0, 0.5, 0.0686], ["N", 0.1667, 0.8333, 0.0686], ["N", 0.0, 0.0, 0.0686], ["N", 0.1667, 0.3333, 0.0686], ["N", 0.3333, 0.6667, 0.0686], ["N", 0.3333, 0.1667, 0.0686], ["N", 0.5, 0.5, 0.0686], ["N", 0.6667, 0.8333, 0.0686], ["N", 0.5, 0.0, 0.0686], ["N", 0.6667, 0.3333, 0.0686], ["N", 0.8333, 0.6667, 0.0686], ["N", 0.8333, 0.1667, 0.0686], ["Ga", 0.0, 0.5, 0.11], ["Ga", 0.1667, 0.8333, 0.11], ["Ga", 0.0, 0.0, 0.11], ["Ga", 0.1667, 0.3333, 0.11], ["Ga", 0.3333, 0.6667, 0.11], ["Ga", 0.3333, 0.1667, 0.11], ["Ga", 0.5, 0.5, 0.11], ["Ga", 0.6667, 0.8333, 0.11], ["Ga", 0.5, 0.0, 0.11], ["Ga", 0.6667, 0.3333, 0.11], ["Ga", 0.8333, 0.6667, 0.11], ["Ga", 0.8333, 0.1667, 0.11], ["N", 0.1667, 0.6667, 0.1236], ["N", 0.3333, 1.0, 0.1236], ["N", 0.1667, 0.1667, 0.1236], ["N", 0.3333, 0.5, 0.1236], ["N", 0.5, 0.8333, 0.1236], ["N", 0.5, 0.3333, 0.1236], ["N", 0.6667, 0.6667, 0.1236], ["N", 0.8333, 1.0, 0.1236], ["N", 0.6667, 0.1667, 0.1236], ["N", 0.8333, 0.5, 0.1236], ["N", 0.0, 0.8333, 0.1236], ["N", 1.0, 0.3333, 0.1236], ["Ga", 0.1667, 0.6667, 0.1651], ["Ga", 0.3333, 1.0, 0.1651], ["Ga", 0.1667, 0.1667, 0.1651], ["Ga", 0.3333, 0.5, 0.1651], ["Ga", 0.5, 0.8333, 0.1651], ["Ga", 0.5, 0.3333, 0.1651], ["Ga", 0.6667, 0.6667, 0.1651], ["Ga", 0.8333, 1.0, 0.1651], ["Ga", 0.6667, 0.1667, 0.1651], ["Ga", 0.8333, 0.5, 0.1651], ["Ga", 0.0, 0.8333, 0.1651], ["Ga", 1.0, 0.3333, 0.1651], ["N", 0.0, 0.5, 0.1786], ["N", 0.1667, 0.8333, 0.1786], ["N", 0.0, 0.0, 0.1786], ["N", 0.1667, 0.3333, 0.1786], ["N", 0.3333, 0.6667, 0.1786], ["N", 0.3333, 0.1667, 0.1786], ["N", 0.5, 0.5, 0.1786], ["N", 0.6667, 0.8333, 0.1786], ["N", 0.5, 0.0, 0.1786], ["N", 0.6667, 0.3333, 0.1786], ["N", 0.8333, 0.6667, 0.1786], ["N", 0.8333, 0.1667, 0.1786], ["Ga", 0.0, 0.5, 0.2201], ["Ga", 0.1667, 0.8333, 0.2201], ["Ga", 0.0, 0.0, 0.2201], ["Ga", 0.1667, 0.3333, 0.2201], ["Ga", 0.3333, 0.6667, 0.2201], ["Ga", 0.3333, 0.1667, 0.2201], ["Ga", 0.5, 0.5, 0.2201], ["Ga", 0.6667, 0.8333, 0.2201], ["Ga", 0.5, 0.0, 0.2201], ["Ga", 0.6667, 0.3333, 0.2201], ["Ga", 0.8333, 0.6667, 0.2201], ["Ga", 0.8333, 0.1667, 0.2201], ["N", 0.1667, 0.6667, 0.2336], ["N", 0.3333, 1.0, 0.2336], ["N", 0.1667, 0.1667, 0.2336], ["N", 0.3333, 0.5, 0.2336], ["N", 0.5, 0.8333, 0.2336], ["N", 0.5, 0.3333, 0.2336], ["N", 0.6667, 0.6667, 0.2336], ["N", 0.8333, 1.0, 0.2336], ["N", 0.6667, 0.1667, 0.2336], ["N", 0.8333, 0.5, 0.2336], ["N", 0.0, 0.8333, 0.2336], ["N", 1.0, 0.3333, 0.2336], ["H", 0.3333, 1.0, 0.2553], ["H", 0.1667, 0.1667, 0.2553], ["H", 0.3333, 0.5, 0.2553], ["H", 0.5, 0.8333, 0.2553], ["H", 0.6667, 0.6667, 0.2553], ["H", 0.6667, 0.1667, 0.2553], ["H", 0.8333, 0.5, 0.2553], ["H", 0.0, 0.8333, 0.2553], ["H", 1.0, 0.3333, 0.2553], ["O", 0.9099, 0.1572, 0.8129], ["O", 0.094, 0.0517, 0.6919], ["Si", 0.4084, 0.1298, 0.6544], ["O", 0.5159, 0.7208, 0.7693], ["Si", 0.7454, 0.8055, 0.9089], ["Si", 0.3896, 0.1138, 0.9444], ["O", 0.7304, 0.7634, 0.8754], ["O", 0.4406, 0.0092, 0.7362], ["O", 0.8846, 0.4253, 0.672], ["O", 0.0322, 0.5079, 0.6298], ["Si", 0.3831, 0.5385, 0.7006], ["Si", 0.2762, 0.835, 0.9308], ["O", 0.3475, 0.403, 0.6802], ["Si", 0.3019, 0.4058, 0.9419], ["Ti", 0.9906, 0.342, 0.6514], ["O", 0.2275, 0.8119, 0.9632], ["Si", 0.8066, 0.5875, 0.7677], ["O", 0.9696, 0.0304, 0.962], ["O", 0.0116, 0.9794, 0.7985], ["Si", 0.9118, 0.4095, 0.9423], ["O", 0.8324, 0.4947, 0.744], ["O", 0.3283, 0.7112, 0.63], ["Ti", 0.6934, 0.3739, 0.6686], ["O", 0.5721, 0.0497, 0.8645], ["O", 0.763, 0.5782, 0.9648], ["Ti", 0.2435, 0.355, 0.8673], ["O", 0.7033, 0.2215, 0.7308], ["O", 0.0314, 0.9916, 0.6338], ["O", 0.7519, 0.3146, 0.961], ["Si", 0.9813, 0.4341, 0.8609], ["Si", 0.3303, 0.37, 0.6469], ["O", 0.3232, 0.9942, 0.9208], ["O", 0.8684, 0.3152, 0.7763], ["Ti", 0.5559, 0.6652, 0.8611], ["O", 0.9792, 0.3827, 0.7279], ["O", 0.4362, 0.4594, 0.7797], ["O", 0.285, 0.405, 0.8298], ["Si", 0.4557, 0.7062, 0.9377], ["O", 0.3142, 0.5572, 0.9342], ["O", 0.0867, 0.8825, 0.8723], ["O", 0.4469, 0.483, 0.8742], ["Si", 0.7911, 0.5902, 0.9312], ["O", 0.1518, 0.666, 0.6793], ["Si", 0.7856, 0.6885, 0.6669], ["O", 0.4818, 0.8943, 0.8176], ["O", 0.7409, 0.0748, 0.9645], ["O", 0.4617, 0.0967, 0.6251], ["O", 0.9507, 0.7325, 0.7753], ["O", 0.6985, 0.5321, 0.6804], ["O", 0.7326, 0.7897, 0.6774], ["O", 0.4461, 0.6832, 0.6832], ["O", 0.7886, 0.9642, 0.9162], ["O", 0.2874, 0.1347, 0.7332], ["O", 0.4629, 0.4913, 0.6311], ["Ti", 0.5944, 0.2994, 0.8025], ["Ti", 0.5941, 0.877, 0.7911], ["Si", 0.6592, 0.2, 0.8811], ["O", 0.8191, 0.6659, 0.6341], ["O", 0.021, 0.9607, 0.7437], ["O", 0.6511, 0.5131, 0.9117], ["Ti", 0.0849, 0.9378, 0.6637], ["O", 0.4741, 0.9254, 0.6668], ["Si", 0.4563, 0.8971, 0.8516], ["O", 0.9638, 0.4074, 0.8271], ["O", 0.6461, 0.8784, 0.6355], ["O", 0.0352, 0.2878, 0.6833], ["O", 0.8625, 0.2001, 0.6329], ["O", 0.2781, 0.109, 0.966], ["Si", 0.8422, 0.3519, 0.7448], ["O", 0.4804, 0.7747, 0.8654], ["O", 0.5828, 0.7139, 0.9199], ["Si", 0.9067, 0.0093, 0.8179], ["O", 0.5675, 0.2776, 0.8776], ["O", 0.276, 0.9872, 0.6667], ["O", 0.4823, 0.546, 0.7261], ["O", 0.1591, 0.3119, 0.9596], ["Si", 0.6061, 0.0487, 0.733], ["O", 0.0444, 0.0688, 0.9043], ["Ti", 0.6024, 0.8571, 0.6739], ["O", 0.6963, 0.2238, 0.8177], ["Ti", 0.4984, 0.3644, 0.9], ["O", 0.6803, 0.3678, 0.6322], ["O", 0.6945, 0.6325, 0.7582], ["O", 0.5229, 0.2192, 0.6778], ["Ti", 0.0083, 0.6223, 0.6582], ["O", 0.4964, 0.7253, 0.9716], ["O", 0.5093, 0.0833, 0.9627], ["Si", 0.0723, 0.0246, 0.8729], ["O", 0.1616, 0.7392, 0.9077], ["O", 0.3331, 0.22, 0.64], ["O", 0.6447, 0.009, 0.7642], ["O", 0.3038, 0.3341, 0.9117], ["O", 0.7454, 0.8943, 0.8103], ["O", 0.9499, 0.002, 0.8505], ["Si", 0.5312, 0.59, 0.7584], ["O", 0.5454, 0.6126, 0.8245], ["Si", 0.4337, 0.4525, 0.8142], ["Ti", 0.304, 0.8043, 0.6571], ["O", 0.6539, 0.1499, 0.9143], ["O", 0.2924, 0.846, 0.8583], ["O", 0.49, 0.2626, 0.9312], ["O", 0.0353, 0.6038, 0.8643], ["O", 0.1015, 0.3971, 0.8722], ["O", 0.8244, 0.3154, 0.8737], ["O", 0.2332, 0.4956, 0.7144], ["O", 0.1798, 0.348, 0.6337], ["O", 0.8483, 0.7542, 0.9229], ["Si", 0.049, 0.9026, 0.7732], ["O", 0.0285, 0.5067, 0.9643], ["O", 0.2083, 0.1753, 0.8633], ["O", 0.7321, 0.4745, 0.7933], ["O", 0.8784, 0.5111, 0.9226], ["O", 0.4857, 0.3435, 0.8237], ["O", 0.4374, 0.4423, 0.9611], ["Si", 0.3546, 0.0676, 0.7546], ["O", 0.9532, 0.7532, 0.6779], ["O", 0.2165, 0.95, 0.7727], ["O", 0.4175, 0.8235, 0.9283], ["O", 0.107, 0.228, 0.7316], ["O", 0.1278, 0.7882, 0.6342], ["O", 0.6415, 0.9718, 0.7077], ["Si", 0.0902, 0.3472, 0.715], ["Si", 0.8585, 0.271, 0.8088], ["Si", 0.6701, 0.1511, 0.9478], ["O", 0.4718, 0.1849, 0.7758], ["Si", 0.1284, 0.0959, 0.725], ["O", 0.9281, 0.2824, 0.9297], ["Ti", 0.9495, 0.109, 0.9314], ["Si", 0.1412, 0.7675, 0.8746]]}, "structure_after_r2scan": {"lattice_angstrom": [[9.567, 5.524, 0.0], [-9.567, 5.524, 0.0], [0.0, 0.0, 47.204]], "sites_fractional": [["Ga", 0.0046, 0.5024, 0.5916], ["Ga", 0.1581, 0.8275, 0.5944], ["Ga", 0.0021, 0.0003, 0.5955], ["Ga", 0.17, 0.3382, 0.5934], ["Ga", 0.3346, 0.6736, 0.593], ["Ga", 0.334, 0.1704, 0.593], ["Ga", 0.4998, 0.5046, 0.593], ["Ga", 0.6628, 0.8403, 0.5992], ["Ga", 0.4961, 0.0041, 0.5945], ["Ga", 0.6696, 0.3382, 0.5933], ["Ga", 0.8288, 0.6691, 0.5948], ["Ga", 0.8342, 0.1679, 0.5944], ["N", 0.167, 0.67, 0.579], ["N", 0.3254, 0.9994, 0.5811], ["N", 0.1675, 0.1693, 0.581], ["N", 0.3328, 0.5056, 0.58], ["N", 0.5033, 0.8425, 0.5807], ["N", 0.501, 0.3352, 0.5802], ["N", 0.6646, 0.674, 0.5819], ["N", 0.8347, 0.0006, 0.5827], ["N", 0.6669, 0.1685, 0.5814], ["N", 0.8363, 0.505, 0.5807], ["N", 0.9962, 0.8329, 0.5807], ["N", 0.0016, 0.3331, 0.58], ["Ga", 0.1673, 0.6677, 0.5386], ["Ga", 0.3319, 0.9993, 0.5395], ["Ga", 0.1662, 0.1665, 0.5394], ["Ga", 0.3331, 0.501, 0.5391], ["Ga", 0.5017, 0.835, 0.5398], ["Ga", 0.5002, 0.3336, 0.539], ["Ga", 0.6667, 0.669, 0.5402], ["Ga", 0.8329, 0.999, 0.5406], ["Ga", 0.6667, 0.1664, 0.5397], ["Ga", 0.8339, 0.5014, 0.5393], ["Ga", 0.9995, 0.8332, 0.5396], ["Ga", 0.0003, 0.3328, 0.539], ["N", 0.0, 0.5, 0.5258], ["N", 0.1667, 0.8333, 0.5258], ["N", 0.0, 0.0, 0.5258], ["N", 0.1667, 0.3333, 0.5258], ["N", 0.3333, 0.6667, 0.5258], ["N", 0.3333, 0.1667, 0.5258], ["N", 0.5, 0.5, 0.5258], ["N", 0.6667, 0.8333, 0.5258], ["N", 0.5, 0.0, 0.5258], ["N", 0.6667, 0.3333, 0.5258], ["N", 0.8333, 0.6667, 0.5258], ["N", 0.8333, 0.1667, 0.5258], ["Ga", 0.0, 0.5, 0.4844], ["Ga", 0.1667, 0.8333, 0.4844], ["Ga", 0.0, 0.0, 0.4844], ["Ga", 0.1667, 0.3333, 0.4844], ["Ga", 0.3333, 0.6667, 0.4844], ["Ga", 0.3333, 0.1667, 0.4844], ["Ga", 0.5, 0.5, 0.4844], ["Ga", 0.6667, 0.8333, 0.4844], ["Ga", 0.5, 0.0, 0.4844], ["Ga", 0.6667, 0.3333, 0.4844], ["Ga", 0.8333, 0.6667, 0.4844], ["Ga", 0.8333, 0.1667, 0.4844], ["N", 0.1667, 0.6667, 0.4708], ["N", 0.3333, 1.0, 0.4708], ["N", 0.1667, 0.1667, 0.4708], ["N", 0.3333, 0.5, 0.4708], ["N", 0.5, 0.8333, 0.4708], ["N", 0.5, 0.3333, 0.4708], ["N", 0.6667, 0.6667, 0.4708], ["N", 0.8333, 1.0, 0.4708], ["N", 0.6667, 0.1667, 0.4708], ["N", 0.8333, 0.5, 0.4708], ["N", 0.0, 0.8333, 0.4708], ["N", 1.0, 0.3333, 0.4708], ["Ga", 0.1667, 0.6667, 0.4293], ["Ga", 0.3333, 1.0, 0.4293], ["Ga", 0.1667, 0.1667, 0.4293], ["Ga", 0.3333, 0.5, 0.4293], ["Ga", 0.5, 0.8333, 0.4293], ["Ga", 0.5, 0.3333, 0.4293], ["Ga", 0.6667, 0.6667, 0.4293], ["Ga", 0.8333, 1.0, 0.4293], ["Ga", 0.6667, 0.1667, 0.4293], ["Ga", 0.8333, 0.5, 0.4293], ["Ga", 0.0, 0.8333, 0.4293], ["Ga", 1.0, 0.3333, 0.4293], ["N", 0.0, 0.5, 0.4158], ["N", 0.1667, 0.8333, 0.4158], ["N", 0.0, 0.0, 0.4158], ["N", 0.1667, 0.3333, 0.4158], ["N", 0.3333, 0.6667, 0.4158], ["N", 0.3333, 0.1667, 0.4158], ["N", 0.5, 0.5, 0.4158], ["N", 0.6667, 0.8333, 0.4158], ["N", 0.5, 0.0, 0.4158], ["N", 0.6667, 0.3333, 0.4158], ["N", 0.8333, 0.6667, 0.4158], ["N", 0.8333, 0.1667, 0.4158], ["Ga", 0.0, 0.5, 0.3743], ["Ga", 0.1667, 0.8333, 0.3743], ["Ga", 0.0, 0.0, 0.3743], ["Ga", 0.1667, 0.3333, 0.3743], ["Ga", 0.3333, 0.6667, 0.3743], ["Ga", 0.3333, 0.1667, 0.3743], ["Ga", 0.5, 0.5, 0.3743], ["Ga", 0.6667, 0.8333, 0.3743], ["Ga", 0.5, 0.0, 0.3743], ["Ga", 0.6667, 0.3333, 0.3743], ["Ga", 0.8333, 0.6667, 0.3743], ["Ga", 0.8333, 0.1667, 0.3743], ["N", 0.1667, 0.6667, 0.3608], ["N", 0.3333, 1.0, 0.3608], ["N", 0.1667, 0.1667, 0.3608], ["N", 0.3333, 0.5, 0.3608], ["N", 0.5, 0.8333, 0.3608], ["N", 0.5, 0.3333, 0.3608], ["N", 0.6667, 0.6667, 0.3608], ["N", 0.8333, 1.0, 0.3608], ["N", 0.6667, 0.1667, 0.3608], ["N", 0.8333, 0.5, 0.3608], ["N", 0.0, 0.8333, 0.3608], ["N", 1.0, 0.3333, 0.3608], ["H", 0.3333, 1.0, 0.3391], ["H", 0.1667, 0.1667, 0.3391], ["H", 0.3333, 0.5, 0.3391], ["H", 0.5, 0.8333, 0.3391], ["H", 0.6667, 0.6667, 0.3391], ["H", 0.6667, 0.1667, 0.3391], ["H", 0.8333, 0.5, 0.3391], ["H", 0.0, 0.8333, 0.3391], ["H", 1.0, 0.3333, 0.3391], ["Ga", 0.0078, 0.4977, 0.0019], ["Ga", 0.1748, 0.8294, 0.9984], ["Ga", 0.9999, 0.9991, 0.9987], ["Ga", 0.1644, 0.3278, 0.998], ["Ga", 0.3459, 0.6722, 0.0012], ["Ga", 0.3294, 0.1641, 0.0019], ["Ga", 0.496, 0.4941, 0.9972], ["Ga", 0.652, 0.8257, 0.0003], ["Ga", 0.4994, 0.0078, 0.0027], ["Ga", 0.6801, 0.3377, 0.0002], ["Ga", 0.8297, 0.6584, 0.9991], ["Ga", 0.8248, 0.1504, 0.0007], ["N", 0.1742, 0.665, 0.0142], ["N", 0.3306, 0.9974, 0.015], ["N", 0.1636, 0.1645, 0.0142], ["N", 0.331, 0.4968, 0.0129], ["N", 0.5006, 0.8441, 0.0159], ["N", 0.5063, 0.3315, 0.012], ["N", 0.6626, 0.6622, 0.0121], ["N", 0.8275, 0.9863, 0.0138], ["N", 0.6689, 0.169, 0.0149], ["N", 0.841, 0.5001, 0.0146], ["N", 0.0022, 0.8289, 0.0101], ["N", 0.9951, 0.3205, 0.0128], ["Ga", 0.1682, 0.6671, 0.0551], ["Ga", 0.3326, 0.9991, 0.0556], ["Ga", 0.1657, 0.1668, 0.055], ["Ga", 0.3326, 0.4989, 0.0543], ["Ga", 0.5002, 0.8349, 0.0563], ["Ga", 0.5015, 0.3337, 0.0542], ["Ga", 0.6658, 0.6657, 0.0541], ["Ga", 0.8326, 0.9979, 0.0549], ["Ga", 0.6672, 0.1675, 0.0557], ["Ga", 0.8341, 0.4998, 0.0554], ["Ga", 0.0007, 0.8329, 0.0535], ["Ga", 0.9998, 0.3309, 0.0544], ["N", 0.0, 0.5, 0.0686], ["N", 0.1667, 0.8333, 0.0686], ["N", 0.0, 0.0, 0.0686], ["N", 0.1667, 0.3333, 0.0686], ["N", 0.3333, 0.6667, 0.0686], ["N", 0.3333, 0.1667, 0.0686], ["N", 0.5, 0.5, 0.0686], ["N", 0.6667, 0.8333, 0.0686], ["N", 0.5, 0.0, 0.0686], ["N", 0.6667, 0.3333, 0.0686], ["N", 0.8333, 0.6667, 0.0686], ["N", 0.8333, 0.1667, 0.0686], ["Ga", 0.0, 0.5, 0.11], ["Ga", 0.1667, 0.8333, 0.11], ["Ga", 0.0, 0.0, 0.11], ["Ga", 0.1667, 0.3333, 0.11], ["Ga", 0.3333, 0.6667, 0.11], ["Ga", 0.3333, 0.1667, 0.11], ["Ga", 0.5, 0.5, 0.11], ["Ga", 0.6667, 0.8333, 0.11], ["Ga", 0.5, 0.0, 0.11], ["Ga", 0.6667, 0.3333, 0.11], ["Ga", 0.8333, 0.6667, 0.11], ["Ga", 0.8333, 0.1667, 0.11], ["N", 0.1667, 0.6667, 0.1236], ["N", 0.3333, 1.0, 0.1236], ["N", 0.1667, 0.1667, 0.1236], ["N", 0.3333, 0.5, 0.1236], ["N", 0.5, 0.8333, 0.1236], ["N", 0.5, 0.3333, 0.1236], ["N", 0.6667, 0.6667, 0.1236], ["N", 0.8333, 1.0, 0.1236], ["N", 0.6667, 0.1667, 0.1236], ["N", 0.8333, 0.5, 0.1236], ["N", 0.0, 0.8333, 0.1236], ["N", 1.0, 0.3333, 0.1236], ["Ga", 0.1667, 0.6667, 0.1651], ["Ga", 0.3333, 1.0, 0.1651], ["Ga", 0.1667, 0.1667, 0.1651], ["Ga", 0.3333, 0.5, 0.1651], ["Ga", 0.5, 0.8333, 0.1651], ["Ga", 0.5, 0.3333, 0.1651], ["Ga", 0.6667, 0.6667, 0.1651], ["Ga", 0.8333, 1.0, 0.1651], ["Ga", 0.6667, 0.1667, 0.1651], ["Ga", 0.8333, 0.5, 0.1651], ["Ga", 0.0, 0.8333, 0.1651], ["Ga", 1.0, 0.3333, 0.1651], ["N", 0.0, 0.5, 0.1786], ["N", 0.1667, 0.8333, 0.1786], ["N", 0.0, 0.0, 0.1786], ["N", 0.1667, 0.3333, 0.1786], ["N", 0.3333, 0.6667, 0.1786], ["N", 0.3333, 0.1667, 0.1786], ["N", 0.5, 0.5, 0.1786], ["N", 0.6667, 0.8333, 0.1786], ["N", 0.5, 0.0, 0.1786], ["N", 0.6667, 0.3333, 0.1786], ["N", 0.8333, 0.6667, 0.1786], ["N", 0.8333, 0.1667, 0.1786], ["Ga", 0.0, 0.5, 0.2201], ["Ga", 0.1667, 0.8333, 0.2201], ["Ga", 0.0, 0.0, 0.2201], ["Ga", 0.1667, 0.3333, 0.2201], ["Ga", 0.3333, 0.6667, 0.2201], ["Ga", 0.3333, 0.1667, 0.2201], ["Ga", 0.5, 0.5, 0.2201], ["Ga", 0.6667, 0.8333, 0.2201], ["Ga", 0.5, 0.0, 0.2201], ["Ga", 0.6667, 0.3333, 0.2201], ["Ga", 0.8333, 0.6667, 0.2201], ["Ga", 0.8333, 0.1667, 0.2201], ["N", 0.1667, 0.6667, 0.2336], ["N", 0.3333, 1.0, 0.2336], ["N", 0.1667, 0.1667, 0.2336], ["N", 0.3333, 0.5, 0.2336], ["N", 0.5, 0.8333, 0.2336], ["N", 0.5, 0.3333, 0.2336], ["N", 0.6667, 0.6667, 0.2336], ["N", 0.8333, 1.0, 0.2336], ["N", 0.6667, 0.1667, 0.2336], ["N", 0.8333, 0.5, 0.2336], ["N", 0.0, 0.8333, 0.2336], ["N", 1.0, 0.3333, 0.2336], ["H", 0.3333, 1.0, 0.2553], ["H", 0.1667, 0.1667, 0.2553], ["H", 0.3333, 0.5, 0.2553], ["H", 0.5, 0.8333, 0.2553], ["H", 0.6667, 0.6667, 0.2553], ["H", 0.6667, 0.1667, 0.2553], ["H", 0.8333, 0.5, 0.2553], ["H", 0.0, 0.8333, 0.2553], ["H", 1.0, 0.3333, 0.2553], ["O", 0.923, 0.1428, 0.8116], ["O", 0.0978, 0.0405, 0.6918], ["Si", 0.4144, 0.117, 0.6546], ["O", 0.5317, 0.7057, 0.7682], ["Si", 0.7568, 0.8026, 0.9092], ["Si", 0.3972, 0.1099, 0.9441], ["O", 0.7429, 0.7591, 0.8759], ["O", 0.4607, 0.0007, 0.7361], ["O", 0.8943, 0.4235, 0.6718], ["O", 0.0472, 0.5036, 0.6298], ["Si", 0.4017, 0.5145, 0.7], ["Si", 0.2826, 0.8305, 0.9305], ["O", 0.3595, 0.3763, 0.6795], ["Si", 0.3128, 0.4009, 0.9411], ["Ti", 0.9931, 0.3363, 0.6522], ["O", 0.2355, 0.8088, 0.9632], ["Si", 0.8236, 0.5762, 0.767], ["O", 0.9783, 0.0276, 0.9614], ["O", 0.0278, 0.9663, 0.7983], ["Si", 0.9192, 0.4016, 0.9422], ["O", 0.848, 0.4825, 0.7433], ["O", 0.3431, 0.7191, 0.6299], ["Ti", 0.7009, 0.3674, 0.6683], ["O", 0.5824, 0.036, 0.8644], ["O", 0.7706, 0.5722, 0.9645], ["Ti", 0.2552, 0.3407, 0.8672], ["O", 0.7243, 0.2093, 0.7303], ["O", 0.0407, 0.9928, 0.6333], ["O", 0.76, 0.3073, 0.9606], ["Si", 0.9925, 0.419, 0.8609], ["Si", 0.34, 0.357, 0.6459], ["O", 0.3293, 0.9896, 0.9206], ["O", 0.886, 0.3049, 0.7759], ["Ti", 0.5689, 0.654, 0.8616], ["O", 0.0015, 0.3783, 0.7282], ["O", 0.4548, 0.4461, 0.7806], ["O", 0.3011, 0.3925, 0.8298], ["Si", 0.4624, 0.7017, 0.937], ["O", 0.3253, 0.5509, 0.9319], ["O", 0.0967, 0.8692, 0.8712], ["O", 0.4585, 0.4705, 0.8741], ["Si", 0.8002, 0.5846, 0.931], ["O", 0.1754, 0.6752, 0.6778], ["Si", 0.7951, 0.6813, 0.6665], ["O", 0.4951, 0.8773, 0.8178], ["O", 0.7409, 0.0646, 0.9655], ["O", 0.454, 0.0318, 0.6317], ["O", 0.968, 0.7219, 0.774], ["O", 0.701, 0.524, 0.6793], ["O", 0.7642, 0.7974, 0.6778], ["O", 0.4848, 0.6573, 0.6827], ["O", 0.8018, 0.9628, 0.9157], ["O", 0.3027, 0.1213, 0.7315], ["O", 0.4713, 0.4822, 0.6307], ["Ti", 0.6109, 0.2896, 0.8019], ["Ti", 0.6073, 0.8601, 0.7909], ["Si", 0.6695, 0.1865, 0.8809], ["O", 0.8181, 0.6627, 0.6332], ["O", 0.0372, 0.9534, 0.7437], ["O", 0.6622, 0.508, 0.911], ["Ti", 0.0854, 0.9288, 0.6632], ["O", 0.4705, 0.8898, 0.676], ["Si", 0.4673, 0.8824, 0.8516], ["O", 0.9763, 0.3919, 0.8271], ["O", 0.6494, 0.8712, 0.6367], ["O", 0.0404, 0.2757, 0.683], ["O", 0.8657, 0.1972, 0.633], ["O", 0.2864, 0.1089, 0.9654], ["Si", 0.8609, 0.3416, 0.7445], ["O", 0.4894, 0.7598, 0.8659], ["O", 0.5959, 0.7139, 0.9209], ["Si", 0.9212, 0.9958, 0.8171], ["O", 0.5807, 0.2671, 0.8777], ["O", 0.2782, 0.9852, 0.6687], ["O", 0.4872, 0.5126, 0.7272], ["O", 0.1698, 0.3102, 0.9591], ["Si", 0.6254, 0.0369, 0.7336], ["O", 0.0569, 0.0582, 0.9034], ["Ti", 0.6172, 0.8419, 0.6757], ["O", 0.7097, 0.2101, 0.8168], ["Ti", 0.5115, 0.3558, 0.8994], ["O", 0.6808, 0.352, 0.6318], ["O", 0.71, 0.6184, 0.7572], ["O", 0.5316, 0.2107, 0.6771], ["Ti", 0.029, 0.623, 0.6582], ["O", 0.4961, 0.7208, 0.9712], ["O", 0.5143, 0.0774, 0.9625], ["Si", 0.0857, 0.013, 0.8722], ["O", 0.1678, 0.7321, 0.9078], ["O", 0.3511, 0.2089, 0.6364], ["O", 0.6603, 0.9975, 0.7652], ["O", 0.3138, 0.3238, 0.9115], ["O", 0.7603, 0.8789, 0.8096], ["O", 0.9644, 0.9928, 0.8498], ["Si", 0.5459, 0.5727, 0.7583], ["O", 0.5616, 0.6026, 0.825], ["Si", 0.4519, 0.4411, 0.815], ["Ti", 0.3248, 0.8244, 0.6556], ["O", 0.6614, 0.1378, 0.9143], ["O", 0.3035, 0.8324, 0.8583], ["O", 0.5025, 0.258, 0.9312], ["O", 0.0477, 0.5891, 0.8644], ["O", 0.1118, 0.3807, 0.8722], ["O", 0.8352, 0.3001, 0.8735], ["O", 0.2506, 0.485, 0.7108], ["O", 0.1902, 0.3361, 0.6334], ["O", 0.8584, 0.7496, 0.9232], ["Si", 0.0664, 0.8923, 0.7727], ["O", 0.0356, 0.4996, 0.9643], ["O", 0.2244, 0.1625, 0.8629], ["O", 0.7508, 0.4648, 0.793], ["O", 0.8873, 0.5048, 0.9225], ["O", 0.5059, 0.3339, 0.8245], ["O", 0.4476, 0.4409, 0.9607], ["Si", 0.3721, 0.0586, 0.7537], ["O", 0.9612, 0.7386, 0.6773], ["O", 0.2342, 0.941, 0.7719], ["O", 0.4231, 0.8178, 0.9274], ["O", 0.1283, 0.2225, 0.7308], ["O", 0.1272, 0.7888, 0.6336], ["O", 0.6654, 0.96, 0.7093], ["Si", 0.1068, 0.3382, 0.714], ["Si", 0.8721, 0.257, 0.8083], ["Si", 0.6757, 0.1431, 0.9478], ["O", 0.4873, 0.1786, 0.7748], ["Si", 0.1437, 0.0863, 0.7246], ["O", 0.9367, 0.2748, 0.9297], ["Ti", 0.965, 0.1058, 0.9302], ["Si", 0.1511, 0.7544, 0.8742]]}, "definitions": "The barrier for holes is the channel's valence edge less the insulator's, and that for electrons is the insulator's conduction edge less the channel's. By our own rule, the glass's valence edge passes over one filled level for every 20 anions, which in oxides usually puts it 0.2 to 0.7 eV under the highest, and with nitrogen can put it further. Its conduction edge passes over up to as many empty levels that are spread over fewer than ten atoms.", "run_times": ["r²SCAN and HSE06 on the channel's crystal (4 atoms): 11 s on 16 vCPUs (Intel Xeon).", "melt, quench and vibrations of the glass with PET-MAD, 6 runs (111 atoms): 951 to 2,157 s each on 4 vCPUs (AMD EPYC, Intel Xeon).", "r²SCAN relaxation of the glass in the DFT code, 6 runs (111 atoms): 108 to 285 s each on 16 vCPUs (AMD EPYC).", "levels of the glass in the DFT code, once with HSE06 and twice with dielectric-dependent PBE0, 6 runs (111 atoms): 272 to 908 s each on 16 vCPUs (AMD EPYC, Intel Xeon).", "melt and quench of the insulator on the channel with PET-MAD, 10 runs (297 atoms): 1,196 to 1,668 s each on 16 vCPUs (AMD EPYC).", "r²SCAN relaxation of the stack in the DFT code, 10 runs (387 atoms): 305 to 554 s each on 16 vCPUs (AMD EPYC)."]}